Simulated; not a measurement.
{"formula": "YBi(BO3)2", "space_group": "R-3", "property": "effective masses", "method": {"name": "r²SCAN without spin–orbit coupling or phonons, as the bare bands' conductivity masses, averaged over each edge's carriers at 300 K", "program": "The DFT code and BoltzTraP2 26.3.1", "known_error": "Without spin–orbit coupling, masses in compounds of Tl, Pb, Bi, Po or At can be far off, and in our tests on two lead chalcogenides were about four times the measured ones or more."}, "notes": ["A carrier's mass is the harmonic mean over directions.", "The distance to the next band is the least at one k-point, among the states within 0.1 eV of the edge.", "Spin–orbit coupling on its heavy atoms can change the masses markedly.", "Coordinates of k are in the reciprocal axes of the conventional cell.", "The remaining notes are on the crystal's structure and ground state.", "With spin–orbit coupling a gap in r²SCAN is usually too narrow, so it needn't be nearer the real one than the gap without."], "structure": {"cell": {"a": 5.052, "c": 16.888}, "sites": [["Y", "3a", 0, 0, 0], ["Bi", "3b", 0, 0, 0.5], ["B", "6c", 0, 0, 0.2512], ["O", "18f", 0.0155, 0.2802, 0.7485]], "relaxed_in": "r²SCAN", "starting_structure": "a calculated one, made by putting other elements into a structure from the Materials Project or the Crystallography Open Database and relaxing it with the learned potential PET-OMat"}, "values": {"electron_mass_mₑ": 1.1, "electron_masses_by_direction_mₑ": {"in the ab plane": 1.0, "along c": 1.2}, "electron_density_of_states_mass_mₑ": 2.3, "effective_density_of_conduction_states_at_300_K_per_cm3": 8.8e+19, "conduction_bottom_at": "zone-boundary point k = (0.5, 0, 0.5)", "distance_to_the_next_conduction_band_eV": 0.67, "hole_mass_mₑ": 2.3, "hole_masses_by_direction_mₑ": {"in the ab plane": 2.1, "along c": 2.8}, "hole_density_of_states_mass_mₑ": 7.5, "effective_density_of_valence_states_at_300_K_per_cm3": 5.1e+20, "valence_top_at": "near k = (0.2, 0.14, 0.53)", "distance_to_the_next_valence_band_eV": 0.78}, "ground_state": {"method": "r²SCAN", "program": "dft", "energy_above_hull_meV_per_atom": 23, "magnetic_order": "none"}, "notes_on_the_results": {"notes": ["The remaining notes are on the crystal's structure and ground state.", "Without spin–orbit coupling, a wide gap in r²SCAN of an oxide of Bi is typically within about 10% of the measured edge of absorption."]}, "run_times": {"this_property": ["r²SCAN single point with band energies, 2 runs (10 atoms, 81 k-points): 7 s (bands at 1 k-point) and 9 s (bands at 78 k-points) on 4 vCPUs (AMD EPYC).", "r²SCAN single point with band energies, 4 runs (10 atoms, 81 k-points): from 8 s (bands at 268 k-points) to 9 s (bands at 320 k-points) on 16 vCPUs (AMD EPYC), summing to 35 s.", "BoltzTraP2, band interpolation and Boltzmann transport (10 atoms, 2 bands, 589 irreducible k-points): 9 s on 4 vCPUs (AMD EPYC).", "Together these used 11 vCPU-minutes."]}}